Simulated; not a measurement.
{"formula": "C7H10F6O3", "space_group": "P2_1", "property": "effective masses", "method": {"name": "r²SCAN+rVV10 without spin–orbit coupling or phonons, as the bare bands' conductivity masses, averaged over each edge's carriers at 300 K", "program": "The DFT code and BoltzTraP2 26.3.1"}, "notes": ["A carrier's mass is the harmonic mean over directions.", "The distance to the next band is the least at one k-point, among the states within 0.1 eV of the edge.", "Values are capped at 50 mₑ. A heavier mass is only rough, and the interpolation's noise can make it far too light.", "Coordinates of k are in the reciprocal axes of the conventional cell.", "The remaining notes are on the crystal's structure and ground state.", "In a crystal of molecules, the gap in r²SCAN+rVV10 was typically 35 to 45% narrower than by G₀W₀ in our tests."], "caution": "Some of these results are doubtful; see the notes after them.", "values": {"electron_mass_mₑ": 1.5, "electron_masses_by_direction_mₑ": {"at 13° from the normal to the bc plane": 1.0, "along b": 1.5, "at 13° from c": 2.5}, "electron_density_of_states_mass_mₑ": 1.5, "effective_density_of_conduction_states_at_300_K_per_cm3": 4.7e+19, "conduction_bottom_at": "Γ", "distance_to_the_next_conduction_band_eV": 0.29, "hole_mass_mₑ": 6.9, "hole_masses_by_direction_mₑ": {"along a": 2.7, "along b": 16, "normal to the ab plane": "over 50"}, "hole_density_of_states_mass_mₑ": 7.5, "effective_density_of_valence_states_at_300_K_per_cm3": 5.1e+20, "valence_top_at": "zone-boundary point k = (0.5, 0, 0)", "distance_to_the_next_valence_band_eV": 0.0}, "structure": {"cell": {"a": 4.65, "b": 9.581, "c": 10.66, "beta": 99.55}, "sites": [["C", "2a", 0.0274, 0, 0.2407], ["C", "2a", 0.0808, 0.5904, 0.8748], ["C", "2a", 0.127, 0.8562, 0.2048], ["C", "2a", 0.2007, 0.7276, 0.833], ["C", "2a", 0.2672, 0.7767, 0.3222], ["C", "2a", 0.3224, 0.6238, 0.2953], ["C", "2a", 0.4909, 0.5542, 0.4136], ["H", "2a", 0.0982, 0.1159, 0.0739], ["H", "2a", 0.1471, 0.4872, 0.7029], ["H", "2a", 0.1166, 0.5671, 0.2718], ["H", "2a", 0.1292, 0.7824, 0.3957], ["H", "2a", 0.2078, 0.0534, 0.3001], ["H", "2a", 0.2262, 0.3415, 0.9194], ["H", "2a", 0.2845, 0.8683, 0.1398], ["H", "2a", 0.3412, 0.5567, 0.0416], ["H", "2a", 0.3661, 0.1724, 0.8061], ["H", "2a", 0.4735, 0.8278, 0.3605], ["O", "2a", 0.1158, 0.2762, 0.859], ["O", "2a", 0.3085, 0.5193, 0.9543], ["O", "2a", 0.4782, 0.6023, 0.1941], ["F", "2a", 0.0035, 0.3018, 0.2426], ["F", "2a", 0.2408, 0.111, 0.5537], ["F", "2a", 0.3041, 0.8088, 0.9341], ["F", "2a", 0.3543, 0.5685, 0.515], ["F", "2a", 0.4233, 0.7064, 0.7696], ["F", "2a", 0.4709, 0.9176, 0.6034]], "relaxed_in": "r²SCAN+rVV10", "starting_structure": "a measured one from the Crystallography Open Database"}, "ground_state": {"method": "r²SCAN+rVV10", "program": "dft", "energy_above_hull_meV_per_atom": 218, "magnetic_order": "none"}, "notes_on_the_results": {"notes": ["Holes, whose edge lies at the zone-boundary point k = (0.5, 0, 0): 2.66 mₑ along a, 16.3 along b and 1700 normal to the ab plane, with a harmonic mean of 6.85. Their density-of-states mass, with all bands and valleys, is 7.48 mₑ. At the edge's own wavevector, the next band lies 0.07 eV lower. Among the states within 0.1 eV of the edge, that vertical distance falls to zero.", "The remaining notes are on the crystal's structure and ground state.", "Its volume ends 9% smaller than in the measured structure from which it began. The calculation leaves out thermal and zero-point expansion."], "on_the_method": {"known_error": "We have no test on crystals of molecules or on bands as narrow as its holes', whose masses depend strongly on the functional, and whose real carriers often hop as small polarons."}}, "run_times": {"this_property": ["r²SCAN+rVV10 single point with band energies, 5 runs (52 atoms, 20 k-points): from 20 s (bands at 44 k-points) to 1.8 min (bands at 320 k-points) on 16 vCPUs, summing to 4.9 min.", "BoltzTraP2, band interpolation and Boltzmann transport (52 atoms, 8 bands, 446 irreducible k-points): 5 s on 4 vCPUs (AMD EPYC).", "Together these used 79 vCPU-minutes."]}}